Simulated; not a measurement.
{"formula": "Mn2FePt5", "space_group": "Cmmm", "property": "plasma frequency and Fermi velocity", "method": {"name": "r²SCAN", "program": "The DFT code and BoltzTraP2 26.3.1", "known_error": "In our tests on 28 metals, its plasma frequencies missed the measured ones by 13% in the median and were mostly too high, most of all in the magnets Fe and FeSn, at 1.7 and 2.6 times the measured."}, "notes": ["BoltzTraP2 interpolated the bands from 723 irreducible k-points. The sums over the Fermi surface are at 300 K, without spin–orbit coupling. The plasma frequency is Drude's, unscreened. All electrons are taken to have one mean free path λ, which isn't calculated. Correlations that make electrons heavier are left out.", "These are the figures of the magnetic order that is given, and can change much with that order.", "The remaining notes are on the crystal's structure and ground state.", "r²SCAN puts the magnetic metals Cr, Fe and Co too low in energy beside many of their compounds, so one that has been made can seem unstable, most of all where that element is among its competing phases.", "r²SCAN can give a metal moments that are too large, or that the real one lacks, and can choose the wrong order."], "structure": {"cell": {"a": 7.552, "b": 7.927, "c": 3.928}, "sites": [["Mn", "4i", 0, 0.2364, 0], ["Fe", "2c", 0.5, 0, 0.5], ["Pt", "2d", 0, 0, 0.5], ["Pt", "4f", 0.25, 0.25, 0.5], ["Pt", "4g", 0.272, 0, 0]], "relaxed_in": "r²SCAN", "starting_structure": "a calculated one from the Open Quantum Materials Database"}, "values": {"plasma_frequency_eV": 3.89, "rms_fermi_velocity_1e5_m_per_s": 4.52, "resistivity_times_mean_free_path_1e-16_ohm_m2": 16.8, "lowest_plasma_frequency_eV": 3.56, "highest_plasma_frequency_eV": 4.46, "resistivity_times_mean_free_path_along_best_axis_1e-16_ohm_m2": 13.2, "resistivity_times_mean_free_path_along_worst_axis_1e-16_ohm_m2": 19.7, "spin_polarisation_of_current_percent": 23}, "ground_state": {"method": "r²SCAN", "program": "dft", "energy_above_hull_meV_per_atom": 12, "magnetic_order": "ferrimagnetic"}, "notes_on_the_results": {"notes": ["The plasma frequency is 4.46 eV along b, 3.58 along c and 3.56 along a, with a root mean square of 3.89.", "The resistivity times λ is 13.2 × 10⁻¹⁶ Ω m² along b, 19.4 along a and 19.7 along c, with a harmonic mean of 16.8.", "The mean plasma frequency is 3.05 eV for the majority spin and 2.41 eV for the minority spin, which add in squares. In these sums the two spins have 0.28 and 0.13 states per eV and atom, with root-mean-square velocities of 4.31 and 4.92 × 10⁵ m/s. With one relaxation time, the current's spin polarisation is 23%, in favour of the majority spin."]}, "run_times": {"this_property": ["r²SCAN single point with band energies, 6 runs (8 atoms, 792 k-points, spin-polarised): from 19 s (bands at 283 k-points) to 30 s (bands at 320 k-points) on 16 vCPUs (AMD EPYC), summing to 2.3 min.", "BoltzTraP2, band interpolation and Boltzmann transport, 3 runs (8 atoms, 12 bands): from 7 s (113 irreducible k-points) to 16 s (723 irreducible k-points) on 4 vCPUs (AMD EPYC), summing to 35 s.", "Together these used 40 vCPU-minutes."]}}